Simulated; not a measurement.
{"material": "HfC on GaSb(110)", "family": "semiconductors under one contact", "design": {"semiconductor": "GaSb", "face": "(110)", "contact": "HfC"}, "name": "HfC on GaSb(110)", "semiconductor": "GaSb", "semiconductor_face": "(110)", "contact": "HfC", "contact_structure": "rock salt", "contact_space_group": "Fm-3m", "spin": "none, so any magnetic order is left out", "terminating_element": null, "segregated_element": null, "method": "Periodic cells of alternating semiconductor and contact, each with two interfaces and its own orientation of the contact, which takes the strain. The learned potential PET-MAD chose each cell's endings and arrangement. Our DFT code then relaxed all but the semiconductor's middle in r²SCAN (PAW, 480 eV). A barrier joins r²SCAN's Fermi level to the bulk's HSE06 band edges through the electrostatic potential in that middle, with spin–orbit coupling in the valence edge. It and the interface energy are means of the cell's two interfaces. The interface energy is against the bulk semiconductor and the strained contact, whose strain energy is the learned potential's, at the chemical potentials given, which are in the middle of any range that is left free, and against the pure element for any added atoms. That with no reservoir has each cell at the potentials that favour it least, of those that the two crystals allow. A relaxation has settled once its forces are under 0.12 eV/Å and the next step promises under 0.03 eV, or once they are under 0.35 eV/Å and two steps have gained under 0.03 eV.", "check_against_measurements": {"summary": "The calculated electron barriers were compared with 84 published values, for cleanly laid metals and a few silicides on 16 semiconductors, and their difference between two semiconductors under one contact was 0.42 eV off (root mean square), or 0.38 eV without two partly finished cases. Diamond, SiC, GaN and ZnO were then set aside, as their barriers had been 0.6 to 1.2 eV off in separate checks of changing the contact, and on the other eleven it was 0.30 eV off, against 0.58 eV for predicting none, with barriers that were 0.16 eV too low on average, and nearly 0.4 eV on ZnS, ZnTe and CdTe. The difference between two contacts on one III–V crystal was worse than predicting none, and so was that between two nitrides or other such compounds on Si or Ge. On Ge, counting a later comparison, six of the seven contacts that were calculated under 0.35 eV measure 0.49 to 0.60. The ordered alloys, InAs, GaSb, AlSb, AlP, BP, BAs, BeTe, CdSe, the polar faces of CdS, compound contacts on any of these but Si and Ge, hole barriers, interface energies and the effect of changing the face are unchecked.", "properties": {"electron barrier": {"bar": "missed, with an error in a change of 0.42 eV, against a bar of 0.40 and 1.50 for predicting no change, once two partly finished cases are counted", "least_change_taken_as_resolved": "0.45 eV"}}, "failed": {"a barrier's change between two contacts on one III–V crystal": "an error in a change of 0.22 eV, against a bar of 0.40 and 0.17 for predicting no change", "a barrier's change between two nitrides or other such compounds on Si or Ge": "an error in a change of 0.36 eV, against a bar of 0.40 and 0.26 for predicting no change"}}, "notes": ["with one cell, the barrier is that of the arrangement found, and another search could give a different one", "every interface is clean and at 0 K; the search lets the outer 3 to 4 Å of each crystal mix, which for a reactive metal can take up most or all of the contact, as that may be only 11 Å thick", "the search is short and can miss the lowest arrangement, and the barriers have no image lowering or band bending", "the k-mesh is shifted to leave out the zone's centre, so states at a band's very edge aren't sampled; a negative barrier means that the Fermi level lies in the band, and its size is rough", "VASP supplied the band edges' small steps from the k-mesh to the true extrema, and the spin–orbit shift"], "caution": "Some of these results are doubtful; see the notes after them.", "electron_barrier_eV": 0.66, "hole_barrier_eV": -0.13, "hse06_band_gap_eV": 0.54, "interface_energy_J_per_m2": 0.64, "interface_energy_with_no_reservoir_J_per_m2": 1.62, "values_are": "means over the cells", "cells_without_a_result": 0, "barrier_standard_error_eV": 0.16, "barrier_standard_error_is": "from the difference between a cell's two interfaces", "chemical_potentials_against_the_elements_eV": {"Ga": -0.23, "Sb": -0.23, "Hf": -1.14, "C": -1.14}, "cells": [{"contact_face": "(111)", "contact_strains_percent": [5.1, -1.4], "area_angstrom2": 106.4, "formula": "C55Ga55Hf66Sb53", "electron_barrier_eV": 0.66, "hole_barrier_eV": -0.13, "interface_energy_J_per_m2": 0.64, "rough_electron_barriers_at_the_semiconductors_upper_and_lower_faces_from_the_field_in_its_middle_eV": [0.5, 0.82], "k_mesh": [4, 2, 1], "largest_force_eV_per_angstrom": 0.027, "relaxation_settled": true, "thickest_mixed_layer_angstrom": 0.0, "contact_atoms": 121, "contact_atoms_over_3.6_angstrom_from_the_semiconductors": 99, "structure_from_the_learned_potential": {"lattice_angstrom": [[8.672, 0.0, 0.0], [0.0, 12.264, 0.0], [0.654, 0.182, 43.787]], "species": ["Hf", "Hf", "Hf", "Hf", "Hf", "Hf", "Hf", "Hf", "Hf", "Hf", "Hf", "C", "C", "C", "C", "C", "C", "C", "C", "C", "C", "C", "Hf", "Hf", "Hf", "Hf", "Hf", "Hf", "Hf", "Hf", "Hf", "Hf", "Hf", "Ga", "Ga", "Sb", "Ga", "Ga", "Sb", "Sb", "Sb", "Sb", "Ga", "Sb", "Sb", "Sb", "Sb", "Ga", "Ga", "Ga", "Sb", "Ga", "Sb", "Sb", "Ga", "Sb", "Ga", "Ga", "Sb", "Ga", "Sb", "Ga", "Ga", "Ga", "Sb", "Sb", "Sb", "Sb", "Sb", "Sb", "Ga", "Ga", "Ga", "Ga", "Sb", "Sb", "Sb", "Sb", "Ga", "Ga", "Ga", "Ga", "Sb", "Sb", "Sb", "Sb", "Ga", "Ga", "Ga", "Ga", "Sb", "Sb", "Sb", "Sb", "Ga", "Ga", "Ga", "Ga", "Sb", "Sb", "Sb", "Sb", "Ga", "Ga", "Ga", "Ga", "Sb", "Sb", "Sb", "Sb", "Ga", "Ga", "Ga", "Ga", "Sb", "Ga", "Ga", "Sb", "Sb", "Ga", "Ga", "Sb", "Ga", "Sb", "Sb", "Sb", "Sb", "Ga", "Ga", "Ga", "Sb", "Sb", "Sb", "Sb", "Ga", "Ga", "Ga", "Ga", "Ga", "Ga", "Ga", "Hf", "Hf", "Hf", "Hf", "Hf", "Hf", "Hf", "Hf", "Hf", "Hf", "Hf", "C", "C", "C", "C", "C", "C", "C", "C", "C", "C", "C", "Hf", "Hf", "Hf", "Hf", "Hf", "Hf", "Hf", "Hf", "Hf", "Hf", "Hf", "C", "C", "C", "C", "C", "C", "C", "C", "C", "C", "C", "Hf", "Hf", "Hf", "Hf", "Hf", "Hf", "Hf", "Hf", "Hf", "Hf", "Hf", "C", "C", "C", "C", "C", "C", "C", "C", "C", "C", "C", "Hf", "Hf", "Hf", "Hf", "Hf", "Hf", "Hf", "Hf", "Hf", "Hf", "Hf", "C", "C", "C", "C", "C", "C", "C", "C", "C", "C", "C"], "cartesian_positions_angstrom": [[1.178, 0.835, -18.955], [4.331, 1.951, -18.952], [1.963, 4.178, -18.949], [3.548, 10.869, -18.949], [7.482, 3.062, -18.947], [6.702, 11.991, -18.948], [5.119, 5.302, -18.94], [2.755, 7.53, -18.94], [0.389, 9.757, -18.941], [5.916, 8.641, -18.938], [8.272, 6.408, -18.931], [8.016, 1.22, -17.531], [2.504, 2.32, -17.519], [1.714, 11.256, -17.512], [3.301, 5.684, -17.505], [7.253, 10.136, -17.505], [4.086, 9.04, -17.5], [5.644, 3.441, -17.502], [4.878, 0.096, -17.503], [0.934, 7.904, -17.486], [0.14, 4.553, -17.485], [6.45, 6.786, -17.483], [0.658, 2.672, -16.389], [6.162, 1.596, -16.381], [3.03, 0.459, -16.379], [8.538, 11.642, -16.376], [5.397, 10.51, -16.374], [2.219, 9.432, -16.371], [3.781, 3.805, -16.369], [1.462, 6.033, -16.367], [4.593, 7.181, -16.365], [6.93, 4.91, -16.359], [7.769, 8.28, -16.348], [2.877, 7.883, -14.149], [7.568, 3.044, -14.138], [8.274, 6.169, -14.128], [6.666, 12.017, -14.108], [5.932, 8.687, -14.098], [4.881, 5.37, -14.084], [4.204, 1.89, -14.008], [0.162, 9.888, -13.987], [1.805, 3.99, -13.98], [1.35, 0.467, -13.949], [3.694, 10.782, -13.955], [7.111, 1.514, -12.029], [2.267, 7.625, -11.618], [6.346, 7.901, -11.574], [8.567, 6.453, -11.533], [1.019, 0.88, -11.502], [4.413, 6.091, -11.494], [4.356, 11.148, -9.98], [1.916, 2.673, -9.945], [0.18, 10.969, -9.888], [8.6, 4.516, -9.751], [6.454, 2.919, -9.76], [4.175, 4.235, -9.716], [2.363, 9.459, -9.661], [6.471, 9.651, -9.62], [6.486, 7.734, -7.658], [4.315, 6.069, -7.659], [2.18, 7.69, -7.63], [8.651, 6.15, -7.618], [4.321, 12.24, -7.613], [0.062, 12.244, -7.588], [6.532, 1.468, -7.543], [2.174, 1.544, -7.532], [0.0, 10.731, -5.42], [0.0, 4.599, -5.42], [4.336, 10.731, -5.42], [4.336, 4.599, -5.42], [2.168, 3.066, -5.42], [2.168, 9.198, -5.42], [6.504, 3.066, -5.42], [6.504, 9.198, -5.42], [2.168, 1.533, -3.252], [2.168, 7.665, -3.252], [6.504, 1.533, -3.252], [6.504, 7.665, -3.252], [4.336, 6.132, -3.252], [4.336, 0.0, -3.252], [0.0, 6.132, -3.252], [0.0, 0.0, -3.252], [4.336, 4.599, -1.084], [4.336, 10.731, -1.084], [0.0, 4.599, -1.084], [0.0, 10.731, -1.084], [6.504, 9.198, -1.084], [6.504, 3.066, -1.084], [2.168, 9.198, -1.084], [2.168, 3.066, -1.084], [6.504, 7.665, 1.084], [6.504, 1.533, 1.084], [2.168, 7.665, 1.084], [2.168, 1.533, 1.084], [0.0, 0.0, 1.084], [0.0, 6.132, 1.084], [4.336, 0.0, 1.084], [4.336, 6.132, 1.084], [0.0, 10.731, 3.252], [0.0, 4.599, 3.252], [4.336, 10.731, 3.252], [4.336, 4.599, 3.252], [2.168, 3.066, 3.252], [2.168, 9.198, 3.252], [6.504, 3.066, 3.252], [6.504, 9.198, 3.252], [2.168, 1.533, 5.42], [2.168, 7.665, 5.42], [6.504, 1.533, 5.42], [6.504, 7.665, 5.42], [4.336, 6.132, 5.42], [4.336, 0.0, 5.42], [0.0, 6.132, 5.42], [0.0, 0.0, 5.42], [4.318, 10.649, 7.469], [6.528, 9.272, 7.475], [6.471, 3.131, 7.544], [4.342, 4.61, 7.617], [8.658, 10.741, 7.619], [2.183, 9.161, 7.624], [2.134, 3.069, 7.64], [0.003, 4.646, 7.677], [4.065, 12.124, 9.571], [1.844, 1.242, 9.606], [2.679, 7.494, 9.644], [6.794, 7.887, 9.639], [6.045, 1.574, 9.657], [0.269, 6.338, 9.74], [8.195, 12.209, 9.801], [4.921, 5.999, 9.823], [4.47, 10.963, 11.997], [0.96, 9.92, 12.062], [8.155, 3.329, 12.079], [2.739, 4.452, 12.083], [5.61, 5.254, 12.109], [7.443, 11.867, 12.132], [3.314, 8.15, 12.128], [6.799, 8.857, 12.148], [0.176, 6.128, 12.159], [5.407, 2.287, 12.166], [1.87, 1.662, 12.165], [2.402, 11.432, 14.332], [5.576, 0.267, 14.374], [4.78, 9.177, 14.388], [0.019, 1.398, 14.401], [7.122, 6.932, 14.412], [1.582, 8.059, 14.415], [3.972, 5.86, 14.425], [3.235, 2.535, 14.42], [6.362, 3.648, 14.444], [7.937, 10.291, 14.449], [0.844, 4.717, 14.468], [2.909, 9.57, 15.494], [3.71, 0.633, 15.497], [0.567, 11.792, 15.522], [6.056, 10.671, 15.524], [5.279, 7.335, 15.542], [8.424, 8.422, 15.542], [6.86, 1.756, 15.541], [1.352, 2.847, 15.545], [4.491, 4.008, 15.56], [2.128, 6.218, 15.565], [7.648, 5.103, 15.571], [4.244, 11.057, 16.949], [1.887, 1.015, 16.959], [3.456, 7.718, 16.979], [1.107, 9.949, 16.976], [6.605, 8.818, 16.981], [7.403, 12.177, 16.978], [5.044, 2.133, 16.982], [5.821, 5.49, 16.994], [0.301, 6.597, 16.995], [8.192, 3.241, 16.996], [2.68, 4.368, 17.001], [0.813, 4.73, 18.251], [6.331, 3.615, 18.246], [3.181, 2.498, 18.24], [1.602, 8.083, 18.243], [7.117, 6.966, 18.25], [3.965, 5.854, 18.25], [2.391, 11.419, 18.23], [7.911, 10.309, 18.234], [4.752, 9.196, 18.236], [0.028, 1.382, 18.24], [5.543, 0.27, 18.231], [8.438, 8.461, 19.598], [5.282, 7.342, 19.603], [2.13, 6.228, 19.604], [0.554, 11.798, 19.594], [6.071, 10.685, 19.589], [2.92, 9.571, 19.596], [1.344, 2.877, 19.599], [6.861, 1.764, 19.6], [3.706, 0.647, 19.589], [7.649, 5.109, 19.605], [4.497, 3.994, 19.603], [0.28, 6.596, 20.914], [5.798, 5.48, 20.915], [2.646, 4.364, 20.913], [1.069, 9.939, 20.91], [6.587, 8.826, 20.91], [3.433, 7.71, 20.914], [1.858, 1.017, 20.907], [7.376, 12.167, 20.907], [4.223, 11.053, 20.906], [8.163, 3.248, 20.911], [5.011, 2.133, 20.908], [7.893, 10.31, 22.224], [4.741, 9.196, 22.226], [1.585, 8.081, 22.23], [0.009, 1.392, 22.222], [5.528, 0.275, 22.221], [2.375, 11.424, 22.222], [0.797, 4.738, 22.228], [6.316, 3.623, 22.227], [3.163, 2.506, 22.222], [7.106, 6.967, 22.23], [3.951, 5.852, 22.23], [8.42, 8.452, 23.586], [5.267, 7.343, 23.585], [2.111, 6.226, 23.585], [0.536, 11.798, 23.575], [6.056, 10.683, 23.579], [2.902, 9.57, 23.581], [1.322, 2.881, 23.576], [6.842, 1.766, 23.574], [3.69, 0.649, 23.575], [7.631, 5.112, 23.584], [4.475, 3.996, 23.581]]}, "structure_relaxed_in_r2scan": {"lattice_angstrom": [[8.672, 0.0, 0.0], [0.0, 12.264, 0.0], [0.682, 0.213, 43.838]], "species": ["Hf", "Hf", "Hf", "Hf", "Hf", "Hf", "Hf", "Hf", "Hf", "Hf", "Hf", "C", "C", "C", "C", "C", "C", "C", "C", "C", "C", "C", "Hf", "Hf", "Hf", "Hf", "Hf", "Hf", "Hf", "Hf", "Hf", "Hf", "Hf", "Ga", "Ga", "Sb", "Ga", "Ga", "Sb", "Sb", "Sb", "Sb", "Ga", "Sb", "Sb", "Sb", "Sb", "Ga", "Ga", "Ga", "Sb", "Ga", "Sb", "Sb", "Ga", "Sb", "Ga", "Ga", "Sb", "Ga", "Sb", "Ga", "Ga", "Ga", "Sb", "Sb", "Sb", "Sb", "Sb", "Sb", "Ga", "Ga", "Ga", "Ga", "Sb", "Sb", "Sb", "Sb", "Ga", "Ga", "Ga", "Ga", "Sb", "Sb", "Sb", "Sb", "Ga", "Ga", "Ga", "Ga", "Sb", "Sb", "Sb", "Sb", "Ga", "Ga", "Ga", "Ga", "Sb", "Sb", "Sb", "Sb", "Ga", "Ga", "Ga", "Ga", "Sb", "Sb", "Sb", "Sb", "Ga", "Ga", "Ga", "Ga", "Sb", "Ga", "Ga", "Sb", "Sb", "Ga", "Ga", "Sb", "Ga", "Sb", "Sb", "Sb", "Sb", "Ga", "Ga", "Ga", "Sb", "Sb", "Sb", "Sb", "Ga", "Ga", "Ga", "Ga", "Ga", "Ga", "Ga", "Hf", "Hf", "Hf", "Hf", "Hf", "Hf", "Hf", "Hf", "Hf", "Hf", "Hf", "C", "C", "C", "C", "C", "C", "C", "C", "C", "C", "C", "Hf", "Hf", "Hf", "Hf", "Hf", "Hf", "Hf", "Hf", "Hf", "Hf", "Hf", "C", "C", "C", "C", "C", "C", "C", "C", "C", "C", "C", "Hf", "Hf", "Hf", "Hf", "Hf", "Hf", "Hf", "Hf", "Hf", "Hf", "Hf", "C", "C", "C", "C", "C", "C", "C", "C", "C", "C", "C", "Hf", "Hf", "Hf", "Hf", "Hf", "Hf", "Hf", "Hf", "Hf", "Hf", "Hf", "C", "C", "C", "C", "C", "C", "C", "C", "C", "C", "C"], "cartesian_positions_angstrom": [[1.159, 0.795, -19.004], [4.307, 1.911, -18.998], [1.943, 4.134, -18.995], [3.526, 10.828, -19.001], [7.461, 3.025, -19.003], [6.68, 11.946, -18.999], [5.094, 5.259, -18.988], [2.73, 7.486, -18.996], [0.365, 9.719, -18.993], [5.894, 8.605, -18.99], [8.249, 6.366, -18.986], [7.997, 1.181, -17.567], [2.482, 2.282, -17.552], [1.691, 11.223, -17.556], [3.286, 5.638, -17.537], [7.235, 10.095, -17.531], [4.073, 9.018, -17.526], [5.626, 3.41, -17.544], [4.857, 0.053, -17.539], [0.915, 7.863, -17.528], [0.122, 4.514, -17.525], [6.427, 6.75, -17.516], [0.638, 2.624, -16.411], [6.15, 1.557, -16.431], [3.009, 0.407, -16.413], [8.515, 11.613, -16.402], [5.385, 10.466, -16.384], [2.196, 9.397, -16.409], [3.773, 3.756, -16.39], [1.453, 5.995, -16.399], [4.568, 7.154, -16.399], [6.923, 4.873, -16.391], [7.756, 8.237, -16.383], [2.578, 7.774, -14.21], [7.523, 2.991, -14.183], [8.282, 6.074, -14.137], [6.759, 12.255, -14.11], [5.97, 8.528, -14.132], [4.831, 5.409, -14.131], [4.236, 1.818, -14.072], [0.085, 9.877, -14.035], [1.789, 3.892, -14.003], [1.39, 0.502, -14.002], [3.641, 10.635, -14.01], [7.197, 1.598, -11.95], [2.235, 7.591, -11.629], [6.312, 7.908, -11.561], [8.52, 6.44, -11.493], [1.068, 0.868, -11.534], [4.395, 6.086, -11.489], [4.346, 11.17, -9.982], [1.952, 2.667, -9.971], [0.206, 10.959, -9.906], [8.619, 4.499, -9.72], [6.453, 2.949, -9.692], [4.176, 4.249, -9.698], [2.381, 9.441, -9.66], [6.474, 9.68, -9.604], [6.499, 7.741, -7.66], [4.329, 6.086, -7.646], [2.189, 7.688, -7.629], [8.658, 6.159, -7.602], [4.302, 12.254, -7.596], [0.069, 12.236, -7.59], [6.528, 1.447, -7.526], [2.164, 1.554, -7.538], [0.0, 10.731, -5.42], [0.0, 4.599, -5.42], [4.336, 10.731, -5.42], [4.336, 4.599, -5.42], [2.168, 3.066, -5.42], [2.168, 9.198, -5.42], [6.504, 3.066, -5.42], [6.504, 9.198, -5.42], [2.168, 1.533, -3.252], [2.168, 7.665, -3.252], [6.504, 1.533, -3.252], [6.504, 7.665, -3.252], [4.336, 6.132, -3.252], [4.336, 0.0, -3.252], [0.0, 6.132, -3.252], [0.0, 0.0, -3.252], [4.336, 4.599, -1.084], [4.336, 10.731, -1.084], [0.0, 4.599, -1.084], [0.0, 10.731, -1.084], [6.504, 9.198, -1.084], [6.504, 3.066, -1.084], [2.168, 9.198, -1.084], [2.168, 3.066, -1.084], [6.504, 7.665, 1.084], [6.504, 1.533, 1.084], [2.168, 7.665, 1.084], [2.168, 1.533, 1.084], [0.0, 0.0, 1.084], [0.0, 6.132, 1.084], [4.336, 0.0, 1.084], [4.336, 6.132, 1.084], [0.0, 10.731, 3.252], [0.0, 4.599, 3.252], [4.336, 10.731, 3.252], [4.336, 4.599, 3.252], [2.168, 3.066, 3.252], [2.168, 9.198, 3.252], [6.504, 3.066, 3.252], [6.504, 9.198, 3.252], [2.168, 1.533, 5.42], [2.168, 7.665, 5.42], [6.504, 1.533, 5.42], [6.504, 7.665, 5.42], [4.336, 6.132, 5.42], [4.336, 0.0, 5.42], [0.0, 6.132, 5.42], [0.0, 0.0, 5.42], [4.314, 10.646, 7.455], [6.528, 9.283, 7.458], [6.52, 3.136, 7.517], [4.381, 4.594, 7.574], [8.646, 10.766, 7.621], [2.165, 9.18, 7.613], [2.169, 3.068, 7.643], [0.037, 4.662, 7.694], [4.107, 12.113, 9.56], [1.884, 1.25, 9.63], [2.706, 7.5, 9.635], [6.784, 7.906, 9.632], [6.056, 1.608, 9.647], [0.28, 6.364, 9.764], [8.206, 12.237, 9.805], [4.955, 5.97, 9.765], [4.511, 10.959, 12.036], [0.942, 9.803, 12.094], [8.131, 3.233, 12.114], [2.717, 4.437, 12.101], [5.502, 5.348, 12.12], [7.688, 11.97, 12.203], [3.303, 7.771, 12.21], [6.607, 8.836, 12.138], [0.196, 6.103, 12.177], [5.372, 2.203, 12.177], [1.783, 1.515, 12.215], [2.349, 11.378, 14.342], [5.545, 0.242, 14.383], [4.733, 9.133, 14.382], [-0.008, 1.365, 14.421], [7.088, 6.902, 14.41], [1.544, 8.024, 14.447], [3.922, 5.826, 14.445], [3.196, 2.508, 14.429], [6.331, 3.614, 14.436], [7.894, 10.252, 14.453], [0.8, 4.67, 14.474], [2.872, 9.537, 15.52], [3.676, 0.595, 15.496], [0.532, 11.747, 15.546], [6.015, 10.636, 15.532], [5.25, 7.301, 15.543], [8.378, 8.384, 15.552], [6.83, 1.73, 15.558], [1.329, 2.823, 15.582], [4.462, 3.966, 15.574], [2.083, 6.185, 15.586], [7.604, 5.068, 15.584], [4.209, 11.022, 16.977], [1.856, 0.985, 16.997], [3.418, 7.685, 17.018], [1.074, 9.926, 17.016], [6.565, 8.787, 17.01], [7.368, 12.141, 17.01], [5.01, 2.106, 17.012], [5.786, 5.451, 17.019], [0.264, 6.556, 17.029], [8.158, 3.214, 17.027], [2.642, 4.33, 17.029], [0.787, 4.704, 18.269], [6.306, 3.589, 18.263], [3.159, 2.47, 18.258], [1.575, 8.055, 18.256], [7.09, 6.94, 18.262], [3.941, 5.826, 18.266], [2.366, 11.392, 18.248], [7.883, 10.281, 18.247], [4.724, 9.167, 18.246], [0.004, 1.355, 18.251], [5.517, 0.244, 18.242], [8.413, 8.431, 19.618], [5.258, 7.314, 19.622], [2.108, 6.2, 19.626], [0.533, 11.775, 19.618], [6.048, 10.66, 19.61], [2.899, 9.547, 19.621], [1.322, 2.852, 19.622], [6.838, 1.738, 19.62], [3.686, 0.62, 19.611], [7.624, 5.081, 19.626], [4.474, 3.966, 19.624], [0.266, 6.577, 20.932], [5.785, 5.46, 20.931], [2.633, 4.345, 20.93], [1.056, 9.919, 20.926], [6.574, 8.804, 20.927], [3.42, 7.692, 20.93], [1.845, 0.996, 20.924], [7.364, 12.146, 20.923], [4.21, 11.032, 20.922], [8.151, 3.229, 20.927], [5.0, 2.113, 20.926], [7.886, 10.294, 22.232], [4.734, 9.18, 22.236], [1.578, 8.065, 22.238], [0.002, 1.373, 22.231], [5.522, 0.259, 22.231], [2.37, 11.408, 22.234], [0.789, 4.72, 22.238], [6.308, 3.604, 22.237], [3.158, 2.488, 22.233], [7.098, 6.952, 22.239], [3.944, 5.832, 22.24], [8.418, 8.44, 23.604], [5.266, 7.332, 23.607], [2.111, 6.215, 23.606], [0.533, 11.785, 23.593], [6.056, 10.67, 23.597], [2.902, 9.556, 23.598], [1.324, 2.869, 23.594], [6.843, 1.752, 23.594], [3.69, 0.635, 23.591], [7.632, 5.099, 23.603], [4.475, 3.983, 23.599]]}}], "notes_on_the_results": {"notes": ["at hole barriers under −0.07 eV the Fermi level is inside r²SCAN's own valence band, whose holes may hold the barrier up", "the search could add or remove atoms at the chemical potentials given, as if from a reservoir, and the interface energy includes what that gained; had the two crystals been their only source, with pure elements left over, the same cells would give 1.62 J/m², or less if those elements reacted in turn", "the calculated gap is 0.2 to 0.4 eV narrower than the measured one"]}, "run_times": ["structure search with the learned potential PET-MAD, 6 runs (106 to 229 atoms): 536 to 1,326 s each on 16 vCPUs (AMD EPYC, Intel Xeon).", "r²SCAN relaxation in our DFT code (229 atoms): 619 s on 60 vCPUs (Intel Xeon).", "r²SCAN single point in our DFT code (229 atoms): 1,196 s on 60 vCPUs (AMD EPYC)."]}